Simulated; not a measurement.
{"formula": "ZnV4(PO4)6", "space_group": "P-1", "property": "altermagnetism and spin splitting", "method": {"name": "r²SCAN+U (U = 1 eV on V)", "program": "dft", "known_error": "Its classing of a given order agreed with a second analysis for all 137 antiferromagnets in our tests, so it is as sure as the calculated order and structure."}, "notes": ["In the calculated order, spins are opposed in all of the V2–V2 pairs at 3.07 Å and in none of the V1–V1 pairs at 3.31 Å. An element's sites are numbered as they come in the structure. The real crystal's pattern can be another.", "The remaining notes are on the crystal's structure and ground state.", "r²SCAN+U can choose the wrong magnetic order, or give one to a crystal that really has none.", "A U can give moments to a compound with one d electron that really has none, as it does the metal SrVO₃, and VO₂, whose ions really pair."], "structure": {"cell": {"a": 6.153, "b": 8.151, "c": 9.34, "alpha": 109.66, "beta": 105.72, "gamma": 101.8}, "sites": [["Zn", "1a", 0, 0, 0], ["V", "2i", 0.058, 0.7163, 0.5216], ["V", "2i", 0.3725, 0.4779, 0.1162], ["P", "2i", 0.1133, 0.6103, 0.8385], ["P", "2i", 0.2082, 0.1615, 0.7559], ["P", "2i", 0.3797, 0.2443, 0.3463], ["O", "2i", 0.0059, 0.1923, 0.6418], ["O", "2i", 0.0789, 0.5453, 0.6525], ["O", "2i", 0.0983, 0.5108, 0.1468], ["O", "2i", 0.1482, 0.8101, 0.9102], ["O", "2i", 0.1956, 0.9627, 0.6966], ["O", "2i", 0.2125, 0.2322, 0.9344], ["O", "2i", 0.2326, 0.2976, 0.4569], ["O", "2i", 0.2522, 0.0544, 0.2146], ["O", "2i", 0.3285, 0.5572, 0.9224], ["O", "2i", 0.3678, 0.7272, 0.5369], ["O", "2i", 0.4191, 0.3852, 0.2728], ["O", "2i", 0.4476, 0.2816, 0.762]], "relaxed_in": "r²SCAN+U (U = 1 eV on V)", "starting_structure": "a calculated one from the Materials Project"}, "values": {"is_altermagnet": false, "largest_spin_moment_within_a_sphere_μB": 0.83}, "ground_state": {"method": "r²SCAN+U", "program": "dft", "energy_above_hull_meV_per_atom": 34, "magnetic_order": "antiferromagnetic"}, "notes_on_the_results": {"notes": ["It isn't an altermagnet, since a translation takes one spin's atoms to the other's, which makes the two spins' bands the same at every k-point. None of the orders that were searched is one."]}}